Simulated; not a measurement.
{"formula": "KO2", "space_group": "Immm", "property": "effective masses", "method": {"name": "r²SCAN without spin–orbit coupling or phonons, as the bare bands' conductivity masses, averaged over each edge's carriers at 300 K", "program": "The DFT code and BoltzTraP2 26.3.1", "known_error": "Our tests don't cover masses that fail their checks, or that are from a gap under 0.1 eV."}, "notes": ["Carrier masses, by BoltzTraP2 on the DFT code's bands in r²SCAN without spin–orbit coupling, whose gap is 0.05 eV. They are averaged over the carriers in all of a band edge's valleys at 300 K, with one relaxation time. Below, k is in the reciprocal axes of the conventional cell. The figures in these notes are only a guide, and aren't given as values.", "The remaining notes are on the crystal's structure and ground state.", "Where the moments lie on non-metals, the gap in r²SCAN can be far narrower than a hybrid functional's.", "r²SCAN can choose the wrong magnetic order, or give one to a crystal that really has none."], "caution": "Some of these results are doubtful; see the notes after them.", "values": {"electron_mass_mₑ": null, "hole_mass_mₑ": null}, "structure": {"cell": {"a": 3.688, "b": 4.07, "c": 6.714}, "sites": [["K", "2a", 0, 0, 0], ["O", "4i", 0, 0, 0.4007]], "relaxed_in": "r²SCAN", "starting_structure": "a measured one from the Crystallography Open Database"}, "ground_state": {"method": "r²SCAN", "program": "dft", "energy_above_hull_meV_per_atom": 0, "magnetic_order": "ferromagnetic", "kind_of_order_is_decided_in_this_method": false}, "notes_on_the_results": {"notes": ["Electrons, whose edge lies at a point near k = (0.5, 0.5, 0.5): 0.79 mₑ along c, 2.13 along a and 4.31 along b, with a harmonic mean of 1.52. Their density-of-states mass, that of one band with both spins which would hold as many carriers as all their valleys do, is 2.02 mₑ. At the edge's own wavevector, the next band of its spin lies 6.34 eV higher. Among the states within 0.1 eV of the edge, that vertical distance falls to about 5.85 eV. The other spin's edge lies about 4.41 eV higher.", "Holes, whose edge lies at the zone-boundary point k = (0, 0, 1): 2.06 mₑ along c, 2.51 along b and 9.68 along a, with a harmonic mean of 3.04. Their density-of-states mass, that of one band with both spins which would hold as many carriers as all their valleys do, is 2.38 mₑ. At the edge's own wavevector, the next band of its spin lies 4.98 eV lower. Among the states within 0.1 eV of the edge, that vertical distance falls to about 4.86 eV. The other spin's edge lies about 0.63 eV lower.", "With a gap under 0.1 eV the masses are unsure, since a slight error in the levels could close it, or change a light mass greatly.", "The remaining notes are on the crystal's structure and ground state.", "Its volume ends 8% smaller than in the measured structure from which it began, which is beyond the usual error.", "The crystal's relaxation began in space group I4/mmm with 3 atoms in the primitive cell, and didn't keep that symmetry.", "The magnetic order is undecided, since the lowest states are too close to rank with confidence."]}, "run_times": {"this_property": ["r²SCAN single point with band energies, 6 runs (3 atoms, 4,374 k-points, spin-polarised): from 15 s (bands at 1 k-point) to 24 s (bands at 320 k-points) on 16 vCPUs, summing to 1.9 min.", "BoltzTraP2, band interpolation and Boltzmann transport (3 atoms, 2 bands, 785 irreducible k-points): 20 s on 4 vCPUs (AMD EPYC).", "Together these used 31 vCPU-minutes."]}}